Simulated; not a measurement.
{"material": "amorphous As₁₆Sn₁₃Se₇₁", "nominal_atomic_percent": {"As": 16.0, "Se": 71.0, "Sn": 13.0}, "how_its_cells_were_made": "A learned potential (a NEP) cooled 6 melts of about 100 atoms (starting temperature 1200 K) at 0.7 K/ps, under 0.3 GPa, and another, PET-MAD, annealed them. VASP, in r²SCAN+rVV10 without spin, then relaxed each glass's atoms and volume at 0 K. The melts were cooled under a load, which was chosen to bring six trial glasses near their measured densities. So fast a quench leaves more disorder than a real glass has, and the composition may really crystallise or unmix.", "cells": 6, "density": {"method": "The volume that VASP's r²SCAN+rVV10 gave after the learned potential's quench.", "known_error": "It was about 4% under the measured density in 32 chalcogenide glasses and films.", "g_per_cm3": 4.59}, "thermal_conductivity": {"method": "Calculated by the harmonic theory of Allen and Feldman, in r²SCAN+rVV10 without spin, by our plane-wave PAW DFT code. That relaxed each cell's atoms again at its volume, to 0.003 eV/Å, and found its force constants by perturbation theory, at 300 eV and Γ. They were interpolated to 4×4×4 wavevectors, with the long-ranged forces of the Born charges. A mode's diffusivity sums its couplings to the others by the heat flux, and we gave that sum's delta function a Gaussian's standard deviation of 0.35 to 0.37 meV, which is four spacings of the lower half of the modes. The modes have Bose–Einstein statistics, and the structure is frozen at every temperature. Anharmonicity, the long free paths of sound waves, any electrons' heat and a film's interfaces are left out.", "known_error": "It usually reads low, and it failed its check on changes. For about 35 chalcogenide glasses and films at room temperature, it gave a median of about 0.75 of the measured value, and 0.6 to 1.15 for eight in ten. Most bulk selenides read about 0.7, as did Ge₂Sb₂Te₅, the best-measured film, while one laboratory's films and two Te-rich glasses mostly read high. It followed the changes among bulk Ge–Ga–Se glasses, but among like tellurides it did worse than assuming none. Other temperatures are unchecked, and many such glasses soften or crystallise below 600 K.", "numerical_tests": "In tests on about ten chalcogenide cells, another k-point moved the value at 300 K by up to 4%, and the recommended 500 eV by about 1% at most. Leaving out the Born charges' forces lowered it by 2 to 6%. VASP's force constants, with our own sum, gave 7% more in one cell. Twice the atoms moved GeSe₂'s by −1 ± 3%.", "at_300_k_w_per_m_k": 0.146, "its_standard_error_over_the_cells": 0.005, "by_cell_at_300_k_w_per_m_k": {"1": 0.138, "2": 0.141, "3": 0.155, "4": 0.145, "5": 0.133, "6": 0.163}, "thermal_diffusivity_at_300_k_mm2_per_s": 0.111, "by_temperature_w_per_m_k": {"100 K": 0.132, "150 K": 0.14, "200 K": 0.143, "250 K": 0.145, "300 K": 0.146, "400 K": 0.147, "500 K": 0.147, "600 K": 0.148}}, "minimum_thermal_conductivity": {"method": "Cahill and Pohl's formula, for comparison, with the speeds of sound from Voigt's averages of VASP's r²SCAN+rVV10 elastic constants. For those a learned potential proposed how the ions follow a strain.", "known_error": "It reads high. For about 35 chalcogenides, the value at 300 K was a median 1.3 times the measured one, and 1.1 to 2.1 for eight in ten. Such cells' Young's moduli average about 14% under the measured ones, so the speeds are probably a little low.", "longitudinal_and_transverse_speeds_km_per_s": [2.18, 1.18], "at_300_k_w_per_m_k": 0.26, "at_high_temperature_w_per_m_k": 0.26}, "thermodynamics": {"method": "Our harmonic sums over the same r²SCAN+rVV10 modes of our DFT code, at constant volume.", "known_error": "They weren't checked against measurements. They leave out anharmonicity, expansion, the glass transition and the configurational entropy.", "heat_capacity_j_per_g_k": {"100 K": 0.215, "150 K": 0.252, "200 K": 0.27, "250 K": 0.28, "300 K": 0.285, "400 K": 0.291, "500 K": 0.294, "600 K": 0.295}, "vibrational_entropy_at_300_k_j_per_k_and_mole_of_atoms": 42.9, "zero_point_energy_mev_per_atom": 24.9}, "vibrations": {"method": "Our sums over the same harmonic r²SCAN+rVV10 modes and Allen–Feldman diffusivities of our DFT code, with the cells pooled. A participation ratio is 1 where all atoms share a mode's energy equally.", "known_error": "They weren't checked against measurements. In four cells of various glasses, VASP's wavenumbers agreed within about 5 cm⁻¹ (root mean square). So small a cell describes the lowest band poorly, and overstates a localised mode's participation ratio.", "columns": ["per cent of the modes", "their mean diffusivity in mm²/s", "per cent of the conductivity at 300 K", "their mean participation ratio at Γ", "per cent of the infrared intensity at Γ, by the Born charges of every cell"], "by_wavenumber_per_cm": {"0 to 20": [2.8, 0.457, 12.1, 0.42, 0.2], "20 to 40": [9.8, 0.262, 24.0, 0.5, 1.3], "40 to 60": [12.0, 0.195, 22.0, 0.48, 2.5], "60 to 80": [11.6, 0.145, 15.7, 0.45, 4.5], "80 to 100": [10.3, 0.109, 10.4, 0.41, 5.1], "100 to 120": [8.3, 0.069, 5.3, 0.32, 3.7], "120 to 140": [4.2, 0.031, 1.2, 0.15, 3.2], "140 to 160": [1.7, 0.011, 0.2, 0.07, 2.4], "160 to 180": [3.6, 0.014, 0.5, 0.09, 6.1], "180 to 200": [3.6, 0.018, 0.6, 0.1, 11.1], "200 to 220": [7.2, 0.032, 2.0, 0.16, 24.9], "220 to 240": [9.0, 0.042, 3.2, 0.23, 19.9], "240 to 260": [8.6, 0.031, 2.2, 0.19, 9.5], "260 to 280": [6.4, 0.013, 0.7, 0.1, 4.9], "280 to 300": [0.8, 0.003, 0.0, 0.04, 0.9]}}, "dielectric_response": {"method": "Perturbation theory in r²SCAN+rVV10 by our DFT code, on one shifted k-point, with the ions' part from the harmonic modes at Γ. One soft mode can dominate that part in a cell, so these are medians over every cell.", "known_error": "These weren't checked against measurements, and defect levels in a quenched cell's gap can inflate them. In 99 chalcogenide cells the electronic constant was a median 6% above that of a method in VASP, and the static one 9%. In cell 5, the program warned that the k-points may be too few for this response.", "electronic_dielectric_constant": 8.41, "static_dielectric_constant": 12.7, "mean_born_charges_e": {"As": 1.76, "Se": -0.97, "Sn": 3.09}}, "run_times": ["r²SCAN+rVV10 relaxation, perturbation theory with a field and Allen–Feldman sums in our DFT code, 6 runs (100 atoms): 945 to 1,130 s each on 16 vCPUs (AMD EPYC)."]}